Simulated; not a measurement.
{"formula": "AgAuGa2Te4", "space_group": "I-4", "property": "Pockels effect", "method": {"name": "r²SCAN perturbation theory for χ⁽²⁾, the Raman tensors and the Born charges, and r²SCAN+rVV10 finite displacements for the vibrations at Γ, in a clamped cell at 0 K and at low optical frequency", "program": "The DFT code, with our own scripts for combining those by Veithen, Gonze and Ghosez's formula", "known_error": "The error of these figures isn't known, since our tests against measurement counted no such run."}, "notes": ["If spin–orbit coupling, which this response leaves out, makes the real gap narrower than r²SCAN's is without it, the electrons' response is probably larger, and if it closes or inverts the gap these values don't hold.", "The remaining notes are on the crystal's structure and ground state.", "The ground state's two gaps alone don't show whether spin–orbit coupling has inverted the bands.", "r²SCAN+rVV10 puts Cu's and Ag's filled d levels too high, so such a compound's gap is typically 0.6 to 1.1 eV too narrow, and can close.", "With spin–orbit coupling a gap in r²SCAN+rVV10 is usually too narrow, unless the bands are inverted, so it needn't be nearer the real one than the gap without."], "caution": "Some of these results are doubtful; see the notes after them.", "structure": {"cell": {"a": 6.271, "c": 12.132}, "sites": [["Ag", "2a", 0, 0, 0], ["Au", "2c", 0, 0.5, 0.25], ["Ga", "2b", 0, 0, 0.5], ["Ga", "2d", 0, 0.5, 0.75], ["Te", "8g", 0.2358, 0.2479, 0.6259]], "relaxed_in": "r²SCAN+rVV10", "starting_structure": "a calculated one from the Open Quantum Materials Database"}, "values": {"largest_r_pm_per_V": null, "largest_n3r_pm_per_V": null, "largest_n3r_over_the_permittivity_along_the_field_pm_per_V": null}, "ground_state": {"method": "r²SCAN+rVV10", "program": "dft", "energy_above_hull_meV_per_atom": 21, "magnetic_order": "none"}, "notes_on_the_results": {"notes": ["This run failed a check, so its figures are only in these notes, as calculated, and aren't given as values. In r²SCAN+rVV10 the gap is only 0.29 eV, under our limit of 0.3 eV, below which a response of third order may be far off. In r²SCAN+rVV10 the least direct gap is only 0.29 eV, under our limit of 0.7 eV, below which a response of third order depends strongly on the gap, and may not be converged. In r²SCAN+rVV10 the least direct gap is only 0.29 eV, under our limit of 0.3 eV, below which the response to a field may not be converged.", "The electrons' response keeps r²SCAN's own gap, which is about 0.3 eV on its k-mesh, though a mesh can miss the band edges. The cell is clamped, as above its acoustic resonances, so the part that a piezoelectric strain adds is left out.", "r in pm/V, with its electrons' and its ions' parts in brackets, and x, y and z along a, b and c: r₆₃ = −10.2 (−9.47, −0.76), r₄₁ = −9.70 (−9.19, −0.51), r₅₁ = −1.02 (−0.24, −0.78), r₁₃ = −0.27 (−0.25, −0.02), and symmetry gives the rest.", "The largest coefficient for any polarisation of the light and direction of the field is 11.5 pm/V, for light polarised at θ = 56° from z and φ = 44° from x, and a field at θ = 52° from z and φ = 40° from x. The clamped permittivity along that field is 15.8.", "Of that coefficient, taken as positive, the electrons give +10.7 pm/V and the ions +0.75. The ions' largest parts come from the vibrations at 38 cm⁻¹ (+0.40 pm/V, with its kinetic energy 56% on Au, 26% on Te and 18% on Ga), 199 cm⁻¹ (−0.33 pm/V, with 56% on Ga and 44% on Te) and 107 cm⁻¹ (+0.30 pm/V, with 39% on Te, 23% on Au, 23% on Ag and 15% on Ga).", "The electrons' refractive index n at low frequency is 3.539 for light polarised across c and 3.594 along it. A field E changes the refractive index n by −n³rE/2.", "The product n³r reaches 515 pm/V, for about the same light and field as r.", "The ratio of n³r to the clamped permittivity along the field reaches 32.5 pm/V, for about the same light and field as r."]}, "run_times": {"this_property": ["r²SCAN DFPT Raman tensors and χ⁽²⁾ with their ground state (8 atoms, 4×4×4 k-mesh, 7×7×7 k-mesh for the density and further k-points of its own for the field's response): 32 min on 16 vCPUs (Intel Xeon).", "r²SCAN+rVV10 finite-difference Γ-point phonons with their ground state (8 atoms, 144 k-points): 57 s on 16 vCPUs (AMD EPYC).", "r²SCAN DFPT permittivity and Born charges with their ground state (8 atoms, 144 k-points, further k-points of its own for the field's response): 2.1 min on 16 vCPUs (AMD EPYC).", "Together these used 9.3 vCPU-hours."]}}